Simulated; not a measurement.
{"formula": "Zr5Sn3", "space_group": "P6_3/mcm", "property": "relaxed structure and ground state", "method": {"name": "PBE+D3", "program": "dft", "in_general": "The crystal is relaxed with density functional theory in a plane-wave PAW code, using PBE+D3, with spin. That is PBE, a GGA functional, with the D3(BJ) correction for dispersion forces. DFT starts from a learned potential's guess (PET-MAD or PET-OMat) where that lies near the starting structure, and from the starting structure too where the guess goes far. A few collinear magnetic orders are tried wherever a moment survives, and the relaxation keeps the starting symmetry unless such an order lowers it. All this is at 0 K, for perfectly ordered crystals, without zero-point energy, spin–orbit coupling or a Hubbard U."}, "structure": {"cell": {"a": 8.447, "c": 5.724}, "sites": [["Zr", "4d", "1/3", "2/3", 0], ["Zr", "6g", 0.2452, 0, 0.25], ["Sn", "6g", 0.6075, 0, 0.25]], "relaxed_in": "PBE+D3", "starting_structure": "a calculated one from the Materials Project", "before_relaxation": {"space_group": "P6_3/mcm", "cell": {"a": 8.524, "c": 5.798}, "sites": [["Zr", "4d", "1/3", "2/3", 0], ["Zr", "6g", 0.2493, 0, 0.25], ["Sn", "6g", 0.6092, 0, 0.25]]}}, "values": {"volume_Å3_per_atom": 22.11, "density_g_per_cm3": 7.63, "formation_energy_eV_per_atom": -0.62, "band_gap_eV": 0.0, "magnetic_order": "none"}, "notes_on_the_results": {"notes": ["Relaxed Zr₅Sn₃: space group P6_3/mcm, 16 atoms in the primitive cell, 22.11 Å³ per atom, 7.63 g/cm³", "Neighbours: Zr1 has 8 Zr (2 at 2.86 and 6 at 3.55 Å) and 6 Sn at 2.97 Å. Zr2 has 5 Sn (2 at 2.90, 1 at 3.06 and 2 at 3.12 Å) and 10 Zr (4 at 3.53, 4 at 3.55 and 2 at 3.59 Å). Sn has 9 Zr at 2.90 to 3.12 Å and 2 Sn at 3.39 Å.", "Formation energy: −0.620 eV per atom, from hcp Zr (space group P6_3/mmc) and white Sn (space group I4_1/amd; PBE+D3 puts this form 49 meV per atom lower than grey Sn).", "Magnetism: no moments. No lower state came from starting with parallel spins.", "Band gap (PBE+D3): none, so it is a metal. The density of states at the Fermi level, averaged over about 0.1 eV, is 0.53 per eV per atom."]}, "run_times": {"this_calculation": ["PBE+D3 single point, 5 runs (16 atoms): from 8 s (150 k-points, light settings) to 15 s (324 k-points) on 4 vCPUs (AMD EPYC), summing to 65 s.", "PBE+D3 relaxation (16 atoms, 175 k-points, 5 steps): 21 s on 16 vCPUs (AMD EPYC).", "PBE+D3 single point with band energies (16 atoms, 175 k-points, bands at 78 k-points): 12 s on 16 vCPUs (Intel Xeon).", "s-dftd3, D3 dispersion energies at several volumes (16 atoms): 1 s on 4 vCPUs (AMD EPYC).", "Together these used 13 vCPU-minutes."]}}